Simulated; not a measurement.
{"formula": "FrCeAuS3", "space_group": "Cmcm", "property": "refractive index and optical absorption", "method": {"name": "r²SCAN+rVV10 by independent particles, moved to HSE06's gap, without excitons, local fields, phonons or spin–orbit coupling", "program": "dft", "known_error": "In our tests on 54 crystals with direct gaps over 1.2 eV, it missed the refractive index measured below the gap by 3% on average, while Abbe numbers were about a quarter too high, and absorption near the edge was often only half the measured."}, "notes": ["The onsets share the error of HSE06's gap. In our three tests on gaps that end in an empty f level, HSE06 without spin–orbit coupling lay 0 to 1.1 eV above the measured optical gap.", "Coordinates of k are in the reciprocal axes of the conventional cell.", "The remaining notes are on the crystal's structure and ground state.", "Nearly all the compounds of Fr from which the hull is built are copies of like elements' compounds, so a missing competing phase is likelier than usual.", "r²SCAN leaves the 4f electron of trivalent Ce at the Fermi level, which can make an insulator a metal. A partly filled 4f shell has several states in r²SCAN, and a calculation can end in one that is up to 0.1 eV per atom above the lowest.", "With spin–orbit coupling a gap in r²SCAN+rVV10 is usually too narrow, so it needn't be nearer the real one than the gap without."], "caution": "Some of these results are doubtful; see the notes after them.", "structure": {"cell": {"a": 4.125, "b": 15.517, "c": 10.467}, "sites": [["Fr", "4c", 0, 0.2591, 0.25], ["Au", "4c", 0, 0.5487, 0.25], ["Ce", "4a", 0, 0, 0], ["S", "4c", 0, 0.9461, 0.25], ["S", "8f", 0, 0.3844, 0.541]], "relaxed_in": "r²SCAN+rVV10", "starting_structure": "a guess, made by putting other elements into a structure that a learned potential had relaxed, and scaling its cell"}, "values": {"refractive_index_at_long_wavelengths": 2.56, "electronic_permittivity": 6.57, "refractive_index_at_589_nm": 3.37, "refractive_index_at_589_nm_by_polarisation": {"along a": 3.57, "along b": 2.61, "along c": 3.84}, "birefringence_at_long_wavelengths": 0.438, "birefringence_at_589_nm": 1.234, "abbe_number": null, "onset_of_direct_absorption_at_1_per_μm_eV": 1.94, "onset_above_band_gap_eV": 0.23, "onset_of_direct_absorption_at_10_per_μm_eV": 2.12, "direct_absorption_at_589_nm_per_μm": 8.8, "efficiency_of_an_ideal_solar_cell_0.5_μm_thick_by_direct_absorption_percent": 20.7}, "ground_state": {"method": "r²SCAN+rVV10", "program": "dft", "energy_above_hull_meV_per_atom": 0, "magnetic_order": "none"}, "notes_on_the_results": {"notes": ["Every transition is moved up by 0.95 eV, which makes the least direct gap 1.88 eV, as in HSE06. The band gap in HSE06 is 1.71 eV, and without phonons nothing is absorbed between the two.", "The transition across r²SCAN+rVV10's least direct gap, at the zone-boundary point k = (0, 1, 0), is forbidden or nearly so: its Kane energy 2|p|²/m is under 0.01 eV. The first transition at that point whose mean Kane energy is 1 eV or more lies 2.56 eV higher.", "Some polarisation reaches 1 per μm at 1.92 eV, and at 2.09 eV all of them do, a spread of 0.17 eV. By axis, it is first reached at 1.97 eV along a, 2.09 eV along b and 1.92 eV along c.", "Up to 9 eV, the mean ε₂, smoothed by 0.1 eV, has peaks of 5.4 at 2.4 eV, 3.9 at 3.3 eV, 6.7 at 5.3 eV and 6.5 at 7.7 eV.", "Light of 589 nm lies above the direct gap, so the index there is the real part of a complex one, which we haven't tested and which can change fast with the wavelength. The mean index doesn't rise from 656 nm to 486, where it is 3.03 and 2.60, so it has no Abbe number.", "Sunlight (AM1.5G) offers 22.2 mA/cm² above the band gap of 1.71 eV, of which a film 500 nm thick on a mirror, with no reflection at its front, absorbs 16.1 by direct transitions. With only the radiative loss of a perfect absorber with that gap, a film's efficiency would be 20.7%. That is as uncertain as the absorption near the edge.", "The shift exceeds the gap that it corrects, so the strength of the absorption near the edge is uncertain. If p, d or f levels of Au form a band edge, spin–orbit coupling mixes them, which can brighten a weak or forbidden transition, though not one that parity forbids, and can shrink the spread between polarisations. r²SCAN+rVV10 misplaces the f levels of Ce, so the transitions from or to them are unreliable.", "Spin–orbit coupling, which is left out, narrows the least direct gap by 0.19 eV, and may move the onsets by as much. The absorption at 589 nm could then be much stronger.", "The remaining notes are on the crystal's structure and ground state.", "At its size, the gap in r²SCAN+rVV10 is typically 20 to 40% too narrow, by our tests, and can be under half the real one.", "Its Ce comes out tetravalent, with no moment, which is doubtful in a compound without N, O, F or Cl: in our tests Ce was trivalent in all 30 such compounds that had a gap and a measured structure, though most of their formulas ask for that. So the real crystal, if it exists, may have moments on Ce, and then a narrower gap or none, whatever the method's usual error."]}, "run_times": {"this_property": ["HSE06 single point with band energies (12 atoms, 81 k-points, bands at 8 k-points): 14 min on 32 vCPUs (Intel Xeon).", "r²SCAN+rVV10 single point with independent-particle optics, 2 runs (12 atoms, 120 k-points): 2.3 min (1 k-point for the optics, 43 empty bands) and 27 min (84 empty bands, k·p interpolation between the k-points) on 4 vCPUs (Intel Xeon).", "Together these used 9.4 vCPU-hours."]}}